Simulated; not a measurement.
{"formula": "BaTiTeO6", "space_group": "P312", "property": "band gap under pressure", "method": {"name": "r²SCAN, from cells of slightly less and more volume with the shape and atoms relaxed, at 0 K", "program": "dft", "known_error": "In our tests of r²SCAN on nine mostly stiff crystals without moments, the gap's dE/d ln V was on average 1.0 eV from the measured one and its dE/dP 7 meV per GPa, though a soft crystal's error per GPa can be many times that."}, "notes": ["The slopes leave out spin–orbit coupling, which can change them.", "The remaining notes are on the crystal's structure and ground state.", "The gap in r²SCAN is typically 20 to 30% too narrow, by our tests."], "caution": "Some of these results are doubtful; see the notes after them.", "values": {"gap_slope_with_pressure_meV_per_GPa": 8.2, "gap_slope_with_log_volume_eV": -0.74, "least_direct_gap_slope_with_log_volume_eV": -0.74, "hydrostatic_bulk_modulus_GPa": 89.6}, "structure": {"cell": {"a": 5.233, "c": 5.748}, "sites": [["Ba", "1a", 0, 0, 0], ["Ti", "1d", "1/3", "2/3", 0.5], ["Te", "1f", "2/3", "1/3", 0.5], ["O", "6l", 0.3937, 0.0057, 0.6904]], "relaxed_in": "r²SCAN", "starting_structure": "a calculated one, made by putting other elements into a structure from the Materials Project or the Crystallography Open Database and relaxing it with the learned potential PET-OMat"}, "ground_state": {"method": "r²SCAN", "program": "dft", "energy_above_hull_meV_per_atom": 0, "band_gap_eV": 2.96, "band_gap_with_spin_orbit_eV": 2.96, "magnetic_order": "none"}, "notes_on_the_results": {"notes": ["With 2% less and more volume (steps of 0.02 in ln V), and the shape and atoms relaxed, the pressure changes by +1.87 and −1.71 GPa, which is a bulk modulus of 89.6 GPa. Each 1% of volume changes a by 0.18% and c by 0.64%.", "The r²SCAN gap changes by +14 meV when squeezed and by −16 meV when stretched, so dE/d ln V is −0.74 eV and dE/dP is 8.2 meV per GPa.", "The gap stays direct, so the least direct gap has nearly the same slope.", "A slope of under 1 eV in the volume is within the method's error, so even its sign is unsure."]}, "run_times": {"this_property": ["r²SCAN relaxation in a fixed cell, 5 runs (9 atoms, 7×7×7 k-mesh): from 8 s (1 step) to 15 s (3 steps) on 16 vCPUs (AMD EPYC), summing to 50 s.", "r²SCAN single point with band energies, 3 runs (9 atoms, 81 k-points, bands at 38 k-points): 11 s each on 4 vCPUs (AMD EPYC), summing to 33 s.", "Together these used 16 vCPU-minutes."]}}